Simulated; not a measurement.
{"case": "Te in place of Si at the interface of SiO₂ on Si(111), abrupt model", "method": "The results below are calculated by density functional theory, and not measured. Each follows the name of its functional. The learned potential PET-MAD relaxed 265 starting structures. From its lowest, undistorted sites and displacements of the best, r²SCAN in our DFT code (PAW, 500 eV, Gaussian smearing of 0.1 eV) relaxed 41 to 0.02 eV/Å on a shifted 3×3 k-mesh, and gave the listed sites' values on 6×6. The slab has a dipole correction. Its two ends are held, at the distance that PET-MAD's relaxation or else the clean cell gave, unless r²SCAN's stress across it was over 0.3 GPa and so reset that. HSE06, also in our DFT code, ran on the whole cell at r²SCAN's structures. Its value is its difference from r²SCAN on 3×3, added to r²SCAN's. Taking that on 2×2 instead moves the energies and shifts that are given by up to 0.01 eV. For the lower density, only each region's lowest site, and any undistorted rival of a distorted one, were relaxed again by r²SCAN in a wider cell, with spin where they had it and values on 3×3. The meshes leave a change of under about 0.03 eV between the densities unresolved. A site has spin only where a moment is given. Nothing has spin–orbit coupling.", "check_against_measurements": "This method failed its check against measurements: at Si/SiO₂, r²SCAN missed six segregation energies from silicon's interior by 0.46 eV (root mean square), binding all five donors and acceptors 0.4 to 0.5 eV too weakly, and HSE06 did no better. Four energies that involve the oxide's interior put the dopant 2.5 to 4.6 eV too high there, and five potential steps missed measured changes in the band offset, mostly at unknown densities of dopant, by 1.06 eV, against 0.64 eV for guessing no change. No measurement tested the offsets themselves, which site is lowest, or any interface but SiO₂ on Si and on SiC.", "numerical_checks": "In 13 cases at insulators, r²SCAN single points in VASP came within 0.06 eV of our DFT code's for one segregation energy each and any shift, and a finer k-mesh moved those by up to 0.03 eV. A longer search found one lower site for that energy, of N by 0.18 eV, and a form of Se in Si that only a dense sheet can take.", "limits": "This is one ordered interface at 0 K, with one dopant atom in each cell. It has no steps, dislocations, vacancies, clusters or second phases, which can dominate a real sample, and nothing tests whether so much of the dopant would dissolve.", "interface": "Calculated figures here are r²SCAN's, unless another method is named. The slab has 30 Å of Si(111), at r²SCAN's lattice constant (a = 5.444 Å), under 14 Å of SiO₂. The oxide is one small network of SiO₄ tetrahedra, of about 2.4 g/cm³ on average, which stands in for the glass but repeats with the cell. The middle of its widest cage is about 2.8 Å from the nearest atom. No bond dangles, and hydrogen closes both outer faces. The cell has four Si atoms that bond both to O and to the semiconductor, with which they are counted. They lie in one plane, and each has one O neighbour. It is from 256 networks that were annealed by switching bonds under a model of springs. Of the denser ones with this bonding, the learned potential PET-MAD picked and annealed four of low energy, and r²SCAN's energies chose among those. A real interface has many local structures, and this is only one. It was relaxed in r²SCAN with its top free, and its outer atoms at both ends are held from then on. Two dozen coolings of 3 ps with PET-MAD, which began at 700 to 1900 K, reached no lower structure (by more than 0.015 eV, once r²SCAN had relaxed the nearest).", "definitions": "The segregation energy is that of the cell with Te on the lowest site found at the interface, less that with it on the lowest found in one side's interior, both in place of Si. It is negative where the dopant prefers the interface, which reaches from about 4.3 Å under the boundary to 2.9 Å over it. The boundary is the height at which Si, below, meets SiO₂. The energies in sites count from that lowest site at the interface. Every cell is neutral and has one dopant, so in an interior too the dopants form a sheet. Its carriers can pass to the other side, 1 to 2 nm away, so that reference isn't a bulk crystal's at a set Fermi level. The shift, or potential step, is the rise that the dopant gives to the bands of SiO₂ against those of Si, from the electrostatic potential at each side's deep atoms. Te was also tried in place of O or as an interstitial, with DFT only where the potential put that near the lowest. Sites that replace different atoms are compared at the chemical potentials that the crystals Si and SiO₂ set, which is the oxygen-poor limit, with silica or germania in the quartz form.", "warnings": ["Some of these results are doubtful; see the notes after them."], "dopant_density_in_1e14_per_cm2": 1.95, "segregation_energy_eV": {"from the interior of Si": {"r2SCAN": null, "HSE06": null}, "from the interior of SiO₂": {"r2SCAN": null, "HSE06": null}}, "potential_step_eV": {"r2SCAN": null, "HSE06": null}, "lowest_site_at_the_interface": {"relaxed_in": "r2SCAN", "place": "the first atomic layer of Si", "sort": "in place of Si", "height_over_the_boundary_A": -0.6, "neighbours": "2 Si at 2.53 to 2.56 Å", "replaces_atom": 4, "moved_off_that_site_A": 1.0, "an_atom_beside_it_bonds_to_one_beside_its_copy_in_the_next_cell": true, "largest_move_of_another_atom_A": 1.2}, "partition_energy_eV": {"inside SiO₂ less inside Si": {"r2SCAN": null, "HSE06": null}}, "at_a_lower_density_in_r2SCAN": {"dopant_density_in_1e14_per_cm2": 0.49, "segregation_energy_eV": {"from the interior of Si": -0.07, "from the interior of SiO₂": null}, "potential_step_eV": -0.5, "neighbours_at_the_interface": "4 Si at 2.62 to 2.73 Å"}, "over_all_sorts_of_site_in_r2SCAN": {"lowest_sort": {"at the interface": "in place of O"}, "segregation_energy_eV": {}, "potential_step_eV": -0.08}, "sites": [{"relaxed_in": "r2SCAN", "place": "the interior of Si", "sort": "in place of Si", "height_over_the_boundary_A": -13.3, "neighbours": "2 Si at 2.53 to 2.56 Å", "replaces_atom": 33, "an_atom_beside_it_bonds_to_one_beside_its_copy_in_the_next_cell": true, "largest_move_of_another_atom_A": 0.8, "counts_as_the_interface": false, "energy_eV": {"r2SCAN": 0.55, "HSE06": 0.5}, "raises_the_upper_ends_levels_against_the_lowers_by_eV": {"r2SCAN": -0.18}}, {"relaxed_in": "r2SCAN", "place": "the sixth atomic layer of Si", "sort": "in place of Si", "height_over_the_boundary_A": -7.9, "neighbours": "2 Si at 2.53 to 2.56 Å", "replaces_atom": 22, "an_atom_beside_it_bonds_to_one_beside_its_copy_in_the_next_cell": true, "largest_move_of_another_atom_A": 0.8, "counts_as_the_interface": false, "energy_eV": {"r2SCAN": 0.46}}, {"relaxed_in": "r2SCAN", "place": "the third atomic layer of Si", "sort": "in place of Si", "height_over_the_boundary_A": -3.6, "neighbours": "2 Si at 2.54 to 2.56 Å", "replaces_atom": 11, "an_atom_beside_it_bonds_to_one_beside_its_copy_in_the_next_cell": true, "largest_move_of_another_atom_A": 0.8, "counts_as_the_interface": true, "energy_eV": {"r2SCAN": 0.44}, "potential_step_eV": {"r2SCAN": null}}, {"relaxed_in": "r2SCAN", "place": "the second atomic layer of Si", "sort": "in place of Si", "height_over_the_boundary_A": -1.8, "neighbours": "2 Si at 2.48 to 2.52 Å", "replaces_atom": 5, "an_atom_beside_it_bonds_to_one_beside_its_copy_in_the_next_cell": true, "largest_move_of_another_atom_A": 0.9, "counts_as_the_interface": true, "energy_eV": {"r2SCAN": 0.13, "HSE06": 0.13}, "potential_step_eV": {"r2SCAN": null, "HSE06": null}}, {"relaxed_in": "r2SCAN", "place": "the second atomic layer of Si", "sort": "in place of Si", "height_over_the_boundary_A": -1.7, "neighbours": "2 Si at 2.50 to 2.52 Å", "replaces_atom": 6, "an_atom_beside_it_bonds_to_one_beside_its_copy_in_the_next_cell": true, "largest_move_of_another_atom_A": 0.9, "counts_as_the_interface": true, "energy_eV": {"r2SCAN": 0.31}, "potential_step_eV": {"r2SCAN": null}}, {"relaxed_in": "r2SCAN", "place": "the second atomic layer of Si", "sort": "in place of Si", "height_over_the_boundary_A": -1.3, "neighbours": "4 Si at 2.62 to 2.76 Å", "replaces_atom": 7, "counts_as_the_interface": true, "energy_eV": {"r2SCAN": 0.86}, "potential_step_eV": {"r2SCAN": -0.85}}, {"relaxed_in": "r2SCAN", "place": "the first atomic layer of Si", "sort": "in place of Si", "height_over_the_boundary_A": -0.7, "neighbours": "3 Si at 2.56 to 2.69 Å", "replaces_atom": 4, "moved_off_that_site_A": 0.7, "largest_move_of_another_atom_A": 1.1, "counts_as_the_interface": true, "energy_eV": {"r2SCAN": 0.27}, "potential_step_eV": {"r2SCAN": -0.13}}, {"relaxed_in": "r2SCAN", "place": "the first atomic layer of Si", "sort": "in place of Si", "height_over_the_boundary_A": -0.6, "neighbours": "2 Si at 2.53 to 2.56 Å", "replaces_atom": 4, "moved_off_that_site_A": 1.0, "an_atom_beside_it_bonds_to_one_beside_its_copy_in_the_next_cell": true, "largest_move_of_another_atom_A": 1.2, "counts_as_the_interface": true, "energy_eV": {"r2SCAN": 0.0, "HSE06": 0.0}, "potential_step_eV": {"r2SCAN": null, "HSE06": null}}, {"relaxed_in": "r2SCAN", "place": "the interface", "sort": "in place of O", "height_over_the_boundary_A": 1.3, "neighbours": "2 Si at 2.47 to 2.49 Å", "replaces_atom": 125, "moved_off_that_site_A": 1.0, "counts_as_the_interface": true, "energy_eV": {"r2SCAN": -1.5, "HSE06": -1.41}, "potential_step_eV": {"r2SCAN": -0.08, "HSE06": -0.08}}, {"relaxed_in": "r2SCAN", "place": "the interface", "sort": "in place of O", "height_over_the_boundary_A": 1.3, "neighbours": "2 Si at 2.47 to 2.50 Å", "replaces_atom": 113, "moved_off_that_site_A": 1.0, "counts_as_the_interface": true, "energy_eV": {"r2SCAN": -1.44}, "potential_step_eV": {"r2SCAN": -0.11}}, {"relaxed_in": "r2SCAN", "place": "the interior of SiO₂", "sort": "in place of Si", "height_over_the_boundary_A": 8.8, "neighbours": "4 O at 1.89 to 1.97 Å", "replaces_atom": 88, "moved_off_that_site_A": 0.6, "largest_move_of_another_atom_A": 1.1, "counts_as_the_interface": false, "energy_eV": {"r2SCAN": 5.69, "HSE06": 5.69}}, {"relaxed_in": "r2SCAN", "place": "the interior of SiO₂", "sort": "in place of Si", "height_over_the_boundary_A": 9.0, "neighbours": "4 O at 1.91 to 1.97 Å", "replaces_atom": 92, "moved_off_that_site_A": 0.7, "largest_move_of_another_atom_A": 0.7, "counts_as_the_interface": false, "energy_eV": {"r2SCAN": 5.82}, "raises_the_upper_ends_levels_against_the_lowers_by_eV": {"r2SCAN": -0.14}}, {"relaxed_in": "r2SCAN", "place": "the interior of SiO₂", "sort": "in place of O", "height_over_the_boundary_A": 9.0, "neighbours": "2 Si at 2.45 Å", "replaces_atom": 114, "moved_off_that_site_A": 1.2, "largest_move_of_another_atom_A": 0.7, "counts_as_the_interface": false, "energy_eV": {"r2SCAN": -0.47}, "raises_the_upper_ends_levels_against_the_lowers_by_eV": {"r2SCAN": -0.16}}], "change_in_an_electrons_potential_energy": {"about": "In r²SCAN, with the dopant on that lowest site: the median over the other atoms in slices of 4 Å, against the deep atoms of Si.", "height_over_the_boundary_A": [-29, -26, -22, -18, -14, -11, -6, -2, 2, 6, 10, 13], "eV": [0.0, 0.0, 0.0, 0.0, 0.0, -0.01, -0.03, -0.12, -0.14, -0.19, -0.17, -0.18]}, "why_null": ["For r²SCAN's segregation energy from Si, HSE06's segregation energy from Si, r²SCAN's shift, HSE06's shift and a shift in sites: a site's form may exist only in a dense sheet, and no wider cell bore it out.", "For r²SCAN's segregation energy from SiO₂, HSE06's segregation energy from SiO₂, r²SCAN's partition energy, HSE06's partition energy and the lower density's energy from SiO₂: such values for the interior of SiO₂ missed measurements by 2.5 eV or more, so the calculated energies in the oxide are given only in sites."], "structures": {"about": "Cartesian positions in Å, both relaxed in r²SCAN. The doped one has the lowest site at the interface, and began from PET-MAD's relaxed structure. Atoms count from 1.", "cell": [[7.6995, 0.0, 0.0], [-3.8497, 6.668, 0.0], [0.0, 0.0, 59.3645]], "boundary_z": 37.83, "held_atoms": [73, 74, 75, 76, 77, 78, 79, 80, 81, 82, 83, 84, 85, 87, 95, 97, 102, 103, 104, 105, 106, 133, 135, 136, 137], "clean": ["Si -0.003 0.026 36.989", "Si 1.909 3.301 36.971", "Si -1.857 3.451 37.050", "Si -0.095 6.568 37.022", "Si 0.038 4.425 36.076", "Si 3.847 4.451 36.265", "Si 5.708 1.147 36.424", "Si 1.915 1.099 36.168", "Si 0.008 4.441 33.764", "Si 3.843 4.448 33.896", "Si 5.740 1.131 33.997", "Si 1.921 1.112 33.829", "Si 3.852 2.231 33.096", "Si 1.938 5.596 33.103", "Si -1.942 5.554 33.063", "Si -0.036 2.196 33.088", "Si 3.852 2.227 30.738", "Si 1.931 5.580 30.741", "Si -1.939 5.557 30.711", "Si -0.023 2.209 30.729", "Si 7.694 0.002 29.917", "Si 1.913 3.341 29.978", "Si 5.767 3.334 29.932", "Si 3.845 0.005 29.950", "Si 7.693 0.003 27.568", "Si 1.916 3.339 27.609", "Si 5.768 3.335 27.578", "Si 3.845 0.004 27.591", "Si -0.004 4.449 26.805", "Si 3.838 4.444 26.799", "Si 5.766 1.114 26.792", "Si 1.921 1.120 26.804", "Si -0.004 4.448 24.446", "Si 3.841 4.445 24.442", "Si 5.767 1.114 24.437", "Si 1.921 1.117 24.445", "Si 3.843 2.225 23.651", "Si 1.918 5.559 23.653", "Si -1.931 5.560 23.663", "Si -0.005 2.226 23.657", "Si 3.845 2.225 21.294", "Si 1.920 5.558 21.296", "Si -1.930 5.559 21.303", "Si -0.004 2.225 21.299", "Si -0.004 0.002 20.513", "Si 1.919 3.336 20.510", "Si -1.929 3.337 20.513", "Si 3.844 0.002 20.512", "Si -0.003 0.002 18.155", "Si 1.921 3.336 18.153", "Si -1.928 3.336 18.155", "Si 3.845 0.001 18.154", "Si -0.004 4.447 17.367", "Si 3.846 4.447 17.368", "Si 5.771 1.113 17.369", "Si 1.921 1.113 17.367", "Si -0.003 4.447 15.009", "Si 3.847 4.447 15.010", "Si 5.772 1.113 15.011", "Si 1.922 1.113 15.010", "Si 3.847 2.224 14.224", "Si 1.922 5.558 14.224", "Si -1.928 5.558 14.223", "Si -0.003 2.224 14.224", "Si 3.848 2.223 11.867", "Si 1.923 5.558 11.867", "Si -1.927 5.557 11.866", "Si -0.002 2.223 11.867", "Si 7.698 0.001 11.080", "Si 1.923 3.335 11.080", "Si 5.773 3.335 11.080", "Si 3.848 0.001 11.080", "Si 0.000 0.000 8.728", "Si 1.925 3.334 8.728", "Si -1.925 3.334 8.728", "Si 3.850 0.000 8.728", "Si 0.000 4.445 7.942", "Si 3.850 4.445 7.942", "Si 5.775 1.111 7.942", "Si 1.925 1.111 7.942", "H 0.000 4.445 6.457", "H 3.850 4.445 6.457", "H 5.775 1.111 6.457", "H 1.925 1.111 6.457", "Si 2.287 1.168 51.659", "Si 2.491 3.436 44.731", "Si 1.581 5.508 50.801", "Si 3.311 1.171 46.487", "Si -0.495 3.458 43.922", "Si 3.984 6.159 40.111", "Si -1.504 6.296 43.937", "Si 6.313 1.844 46.240", "Si -1.431 3.344 48.886", "Si 3.271 2.044 42.216", "Si -0.104 3.111 51.699", "Si 1.782 3.826 40.104", "Si 3.868 3.603 50.452", "Si -0.815 6.386 49.168", "Si 3.232 6.323 44.504", "Si -0.975 5.029 39.561", "Si 6.200 1.301 42.102", "H -1.187 3.105 52.683", "H 4.755 4.374 51.335", "H 2.774 0.407 52.812", "H 2.295 6.449 51.670", "O 2.065 0.166 50.391", "O 0.715 6.342 49.714", "O -0.356 0.714 45.705", "O -2.202 5.630 40.468", "O 1.002 3.012 44.299", "O 2.234 2.674 41.144", "O 4.702 1.626 41.550", "O -0.373 6.230 38.627", "O 2.866 2.672 46.100", "O 1.775 3.212 38.610", "O 2.524 5.002 45.069", "O -0.909 2.472 47.642", "O 3.476 3.057 43.483", "O 0.186 0.079 38.617", "O 0.293 4.436 40.406", "O 2.616 4.533 50.013", "O 2.847 0.781 47.976", "O -1.190 4.918 48.621", "O -3.062 5.897 43.852", "O -1.621 3.825 38.657", "O -0.893 2.714 42.561", "O -0.567 5.029 43.649", "O 2.921 4.956 40.202", "O 2.675 0.153 45.421", "O 4.912 1.086 46.415", "O 6.100 0.307 43.385", "O -1.481 3.035 45.142", "O 0.621 4.569 51.729", "O 2.603 0.710 42.792", "O 3.382 2.294 51.261", "O 0.907 1.902 52.067", "O -0.637 2.844 50.195", "O 4.677 3.134 49.123", "O 7.243 0.670 41.044"], "doped": ["Si 1.106 -0.514 37.531", "Si 2.029 3.264 36.947", "Si -1.590 3.328 36.882", "Te 0.915 6.816 37.190", "Si 0.308 4.581 36.098", "Si 4.087 4.307 36.268", "Si 6.631 1.286 35.906", "Si 1.369 1.203 36.031", "Si 0.213 4.534 33.745", "Si 4.019 4.521 33.889", "Si 6.004 1.248 33.673", "Si 2.036 1.135 33.770", "Si 3.986 2.301 33.077", "Si 2.139 5.656 32.994", "Si -1.763 5.588 33.005", "Si 0.209 2.332 32.868", "Si 3.990 2.284 30.688", "Si 2.106 5.627 30.634", "Si -1.780 5.609 30.643", "Si 0.177 2.318 30.543", "Si 7.865 0.072 29.828", "Si 2.110 3.416 29.814", "Si 5.903 3.393 29.843", "Si 4.003 0.061 29.882", "Si 7.842 0.058 27.473", "Si 2.080 3.401 27.464", "Si 5.897 3.390 27.485", "Si 3.986 0.059 27.513", "Si 0.131 4.503 26.715", "Si 3.990 4.510 26.671", "Si 5.905 1.165 26.704", "Si 2.067 1.170 26.699", "Si 0.113 4.496 24.351", "Si 3.969 4.498 24.321", "Si 5.887 1.159 24.344", "Si 2.045 1.161 24.340", "Si 3.964 2.271 23.548", "Si 2.033 5.605 23.553", "Si -1.807 5.608 23.547", "Si 0.112 2.271 23.563", "Si 3.944 2.262 21.191", "Si 2.016 5.597 21.195", "Si -1.828 5.598 21.190", "Si 0.093 2.263 21.202", "Si 0.090 0.040 20.411", "Si 2.014 3.373 20.410", "Si -1.833 3.373 20.408", "Si 3.941 0.040 20.402", "Si 0.071 0.032 18.052", "Si 1.995 3.365 18.051", "Si -1.853 3.365 18.050", "Si 3.922 0.031 18.046", "Si 0.068 4.475 17.262", "Si 3.918 4.475 17.266", "Si 5.844 1.142 17.262", "Si 1.992 1.142 17.263", "Si 0.049 4.467 14.904", "Si 3.898 4.467 14.907", "Si 5.824 1.133 14.904", "Si 1.973 1.133 14.905", "Si 3.895 2.243 14.119", "Si 1.971 5.577 14.119", "Si -1.879 5.577 14.119", "Si 0.046 2.243 14.117", "Si 3.877 2.235 11.762", "Si 1.952 5.569 11.761", "Si -1.898 5.569 11.762", "Si 0.027 2.235 11.760", "Si 7.723 0.011 10.974", "Si 1.949 3.345 10.974", "Si 5.798 3.345 10.975", "Si 3.874 0.011 10.975", "Si 0.000 0.000 8.622", "Si 1.925 3.334 8.622", "Si -1.925 3.334 8.622", "Si 3.850 0.000 8.622", "Si 0.000 4.445 7.836", "Si 3.850 4.445 7.836", "Si 5.775 1.111 7.836", "Si 1.925 1.111 7.836", "H 0.000 4.445 6.351", "H 3.850 4.445 6.351", "H 5.775 1.111 6.351", "H 1.925 1.111 6.351", "Si 2.287 1.168 51.659", "Si 2.421 3.389 44.708", "Si 1.581 5.508 50.801", "Si 3.266 1.131 46.469", "Si -0.574 3.413 43.913", "Si 3.745 5.970 40.211", "Si -1.577 6.255 43.915", "Si 6.269 1.812 46.252", "Si -1.437 3.332 48.886", "Si 3.178 1.992 42.176", "Si -0.104 3.111 51.699", "Si 1.568 3.726 40.059", "Si 3.868 3.603 50.452", "Si -0.823 6.375 49.165", "Si 3.159 6.283 44.529", "Si -1.411 4.522 39.522", "Si 6.114 1.230 42.136", "H -1.187 3.105 52.683", "H 4.755 4.374 51.335", "H 2.774 0.407 52.812", "H 2.295 6.449 51.670", "O 2.065 0.166 50.391", "O 0.709 6.337 49.710", "O -0.407 0.670 45.729", "O -2.626 5.017 40.524", "O 0.926 2.973 44.287", "O 2.131 2.617 41.105", "O 4.626 1.559 41.544", "O -1.390 5.743 38.422", "O 2.811 2.623 46.071", "O 1.816 3.143 38.577", "O 2.461 4.949 45.074", "O -0.933 2.451 47.642", "O 3.383 3.008 43.443", "O 0.090 -0.056 38.736", "O 0.008 4.205 40.244", "O 2.616 4.534 50.013", "O 2.804 0.750 47.961", "O -1.192 4.904 48.622", "O -3.139 5.867 43.862", "O -1.725 3.230 38.562", "O -0.982 2.656 42.562", "O -0.654 4.979 43.618", "O 2.445 5.043 40.300", "O 2.647 0.114 45.389", "O 4.868 1.056 46.432", "O 5.991 0.278 43.447", "O -1.543 2.996 45.147", "O 0.621 4.569 51.729", "O 2.507 0.651 42.744", "O 3.382 2.294 51.261", "O 0.907 1.902 52.067", "O -0.637 2.844 50.195", "O 4.671 3.126 49.124", "O 7.218 0.557 41.160"]}, "notes_on_the_results": {"warnings": ["At the interface r²SCAN puts Te 1.50 eV lower in place of O, so the main values aren't those of its lowest site.", "At the interface, the lowest site is a distorted one only at the higher density, and the lower density's values take an undistorted one.", "On one or more of the main sites, an atom beside Te bonds to one beside its copy in the next cell. A lone dopant may not be able to take that form, so any values at the lower density are the better guide."]}, "run_times": ["r²SCAN relaxation in our DFT code, 65 runs (139 atoms): 58 to 436 s each on 16 vCPUs (AMD EPYC, Intel Xeon).", "search of the dopant's sites with the learned potential PET-MAD (139 atoms): 418 s on 16 vCPUs (Intel Xeon).", "r²SCAN single point in our DFT code, 34 runs (2 to 139 atoms): 4 to 275 s each on 16 vCPUs (AMD EPYC).", "HSE06 single point in our DFT code, 14 runs (2 to 139 atoms): 7 to 179 s each on 16 vCPUs (AMD EPYC).", "r²SCAN relaxation in our DFT code, 5 runs (556 atoms): 221 to 926 s each on 32 vCPUs (AMD EPYC).", "r²SCAN single point in our DFT code, 5 runs (556 atoms): 184 to 646 s each on 32 vCPUs (AMD EPYC).", "r²SCAN band edges of a bulk crystal in our DFT code, 2 runs (2 atoms): 4 to 5 s each on 16 vCPUs (AMD EPYC).", "HSE06 band edges of a bulk crystal in our DFT code (2 atoms): 6 s on 16 vCPUs (AMD EPYC)."]}